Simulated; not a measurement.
{"formula": "Cs2CdGe3S8", "space_group": "P2_12_12_1", "property": "relaxed structure and ground state", "method": {"name": "rVV10", "program": "VASP 6.6.1", "in_general": "The crystal is relaxed with density functional theory in VASP, a plane-wave PAW code, using rVV10, a nonlocal van der Waals functional, with spin. DFT starts from a learned potential's guess (PET-MAD or PET-OMat) where that lies near the starting structure, and from the starting structure too where the guess goes far. A few collinear magnetic orders are tried wherever a moment survives, and the relaxation keeps the starting symmetry unless such an order lowers it. All this is at 0 K, for perfectly ordered crystals, without zero-point energy, spin–orbit coupling or a Hubbard U. VASP gives the energies, forces and stresses, and our own optimiser moves the atoms and the cell, with the stress corrected for the finite cutoff."}, "structure": {"cell": {"a": 7.476, "b": 12.189, "c": 17.338}, "sites": [["Cs", "4a", 0.2333, 0.1866, 0.3471], ["Cs", "4a", 0.2468, 0.1258, 0.9481], ["Cd", "4a", 0.0258, 1.0019, 0.6532], ["Ge", "4a", 0.0235, 0.5288, 0.3453], ["Ge", "4a", 0.2354, 0.5528, 0.6754], ["Ge", "4a", 0.2396, 0.5636, 0.0169], ["S", "4a", 0.0053, 0.1259, 0.7727], ["S", "4a", 0.0009, 0.414, 0.2378], ["S", "4a", 0.0125, 0.1262, 0.5326], ["S", "4a", 0.0061, 0.4037, 0.4473], ["S", "4a", 0.2164, 0.1351, 0.1502], ["S", "4a", 0.2178, 0.3702, 0.6393], ["S", "4a", 0.2308, 0.3809, 0.0516], ["S", "4a", 0.2369, 0.3668, 0.841]], "relaxed_in": "rVV10", "starting_structure": "a measured one from the Crystallography Open Database", "before_relaxation": {"space_group": "P2_12_12_1", "cell": {"a": 7.419, "b": 12.51, "c": 17.084}, "sites": [["Cs", "4a", 0.231, 0.1928, 0.3487], ["Cs", "4a", 0.2479, 0.1322, 0.9452], ["Cd", "4a", 0.0298, 0.9992, 0.6518], ["Ge", "4a", 0.029, 0.5297, 0.3461], ["Ge", "4a", 0.2315, 0.5481, 0.6774], ["Ge", "4a", 0.239, 0.5552, 0.0172], ["S", "4a", 0.0041, 0.1182, 0.7701], ["S", "4a", 0.009, 0.4218, 0.2393], ["S", "4a", 0.0097, 0.1158, 0.5307], ["S", "4a", 0.0124, 0.4124, 0.448], ["S", "4a", 0.2104, 0.1294, 0.15], ["S", "4a", 0.2138, 0.3768, 0.6371], ["S", "4a", 0.2323, 0.3833, 0.056], ["S", "4a", 0.2336, 0.3716, 0.8437]]}}, "values": {"volume_Å3_per_atom": 28.21, "density_g_per_cm3": 3.58, "formation_energy_eV_per_atom": -0.733, "band_gap_eV": 1.89, "least_direct_gap_eV": 1.91, "magnetic_order": "none"}, "measured": ["Measured at an unlisted temperature: a = 7.419 Å, b = 12.510 Å and c = 17.084 Å (Morris et al., Chemistry of Materials, 2013; COD 4001809). The relaxed volume is 0.4% smaller. In the measured cell, the relaxed fractional coordinates put every atom within 0.14 Å of its measured place."], "notes_on_the_results": {"notes": ["Relaxed Cs₂CdGe₃S₈: space group P2_12_12_1, 56 atoms in the primitive cell, 28.21 Å³ per atom, 3.58 g/cm³", "Neighbours: Cs1 has 10 S at 3.47 to 4.25 Å, 1 Cs at 4.19 Å and 5 Ge at 4.24 to 4.51 Å [1 more S at 4.47 Å]. Cs2 has 9 S at 3.48 to 3.86 Å. Cd has 4 S at 2.55 to 2.58 Å [CdS₄ tetrahedron, angles 99 to 117°]. Ge1, Ge2 and Ge3 have 4 S at 2.20 to 2.34 Å [GeS₄ tetrahedron, angles 95 to 117°]. S1 and S5 have 1 Ge at 2.20 to 2.21 Å, 1 Cd at 2.55 to 2.57 Å (Ge–S–Cd 98 to 103°) and 2 Cs at 3.47 to 3.70 Å. S2 and S7 have 2 Ge at 2.28 to 2.34 Å (84 to 102° apart) and 3 Cs at 3.59 to 4.03 Å. S3 has 1 Ge at 2.21 Å, 1 Cd at 2.58 Å (Ge–S–Cd 98°) and 3 Cs (1 at 3.69, 1 at 3.73 and 1 at 3.85 Å). S4 has 2 Ge at 2.29 and 2.34 Å (104° apart) and 3 Cs (1 at 3.59, 1 at 3.77 and 1 at 4.25 Å). S6 has 2 Ge at 2.29 and 2.32 Å (85° apart) and 2 Cs at 3.69 and 3.92 Å. S8 has 1 Ge at 2.20 Å, 1 Cd at 2.56 Å (Ge–S–Cd 105°) and 1 Cs at 3.48 Å. The shortest Ge–Ge distance is 3.10 Å and Cd–Ge 3.61 Å.", "Formation energy: −0.733 eV per atom, from bcc Cs (space group Im-3m), hcp Cd (space group P6_3/mmc), Ge (space group Fd-3m) and orthorhombic S₈ (space group Fddd).", "Magnetism: no moments survive from a start with parallel spins.", "Band gap (rVV10): 1.89 eV, indirect, from a point near k = (0, 0.32, 0) to Γ. At their nearest, the two edges' k-points lie 0.17 Å⁻¹ apart. The least direct gap is 1.91 eV, at Γ. Here k is in the reciprocal axes of the conventional cell."]}, "run_times": {"this_calculation": ["The learned potential PET-MAD, first guess at the structure, which DFT may not use (56 atoms): 31 s on 4 vCPUs (Intel Xeon).", "VASP, rVV10 single point, 2 runs (56 atoms): 9.4 min (4 k-points, spin-polarised, light settings) and 19 min (16 k-points) on 32 vCPUs (Intel Xeon).", "The learned potential PET-OMat, finite-difference Hessian to precondition DFT's relaxation, 2 runs (56 atoms): 20 to 23 s each on 4 vCPUs (AMD EPYC).", "VASP, rVV10 relaxation, 2 runs (56 atoms, 4 k-points): 21 min (3 steps) and 51 min (9 steps) on 32 vCPUs (Intel Xeon).", "VASP, rVV10 single point with band energies (56 atoms, 8 k-points, bands at 39 k-points): 71 min on 32 vCPUs (Intel Xeon).", "Together these used 91 vCPU-hours."]}}